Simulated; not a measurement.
{"formula": "Ba6Te3SeS2", "space_group": "C2/m", "property": "point defect", "of": {"defect": "Se vacancy"}, "method": {"name": "r²SCAN+rVV10 supercell at one k-point, searched from several starting structures in PBEsol, corrected for its size, and set against HSE06's band edges", "program": "VASP 6.6.1, with our DFT code for the band edges and the permittivity, and pydefect 0.10.1 for the correction", "known_error": "Seven anion vacancies' levels were 0.6 eV from measured ones on average; formation energies were 0.5 eV off for Schottky and Frenkel pairs, nearly all in halides, and a like calculation of neutral oxygen vacancies was 0.8 eV off."}, "notes": ["Charges from +2 to 0 were calculated, in a supercell of 48 atoms whose images lie 12.6 Å apart. There, at one mean-value k-point, away from Γ, VASP relaxed six defect structures with PBEsol, and then, with r²SCAN+rVV10, the best at each charge that the defect held. A relaxation stops, often at its first step in the second functional, once it is predicted to gain under 4 meV more in the first or 8 meV in the second, and that gain is counted. One that runs out of steps may have up to 50 meV left. The size correction (after Kumagai and Oba) uses a static permittivity of 12.1 to 12.3 by axis.", "The remaining notes are on the crystal's structure and ground state.", "The gap in r²SCAN+rVV10 is typically 20 to 30% too narrow, by our tests.", "With spin–orbit coupling a gap in r²SCAN+rVV10 is usually too narrow, so it needn't be nearer the real one than the gap without."], "caution": "Some of these results are doubtful; see the notes after them.", "values": {"host_band_gap_eV": 2.35, "stable_charges": [2, 1, 0], "further_charges_may_be_stable": true, "transition_levels": [{"charges": "+2/+1", "above_valence_band_eV": 1.05, "below_conduction_band_eV": 1.3}, {"charges": "+1/0", "above_valence_band_eV": 2.25, "below_conduction_band_eV": 0.1}], "formation_energy_with_fermi_level_at_valence_band_top_eV": {"+2": -2.96, "+1": -1.91, "0": 0.34}, "formation_energy_with_fermi_level_in_mid_gap_eV": -0.74, "growth_for_these_energies": {"favours_the_defect": "most", "chemical_potentials_from_elements_at_0_K_eV": {"Se": -4.79}, "in_equilibrium_with": ["the phases into which the crystal would decompose, in its place", "elemental Ba", "solid BaSe from the Materials Project"]}, "opposite_growth": {"chemical_potentials_from_elements_at_0_K_eV": {"Se": -0.63}, "in_equilibrium_with": ["the phases into which the crystal would decompose, in its place", "solid BaSe from the Materials Project", "solid BaTe from the Materials Project", "solid BaTe₂ from the Materials Project"], "adds_to_formation_energy_eV": 4.16}, "unpaired_electrons": {"+2": 0, "+1": 1, "0": 0}, "capture_of_a_carrier": {"charge_before": 2, "captures": "electron", "zero_phonon_line_eV": 1.3, "relaxation_energy_eV": 0.38, "mean_phonon_energy_meV": 14, "huang_rhys_factor": 27.4, "classical_barrier_to_nonradiative_capture_eV": 0.56, "emission_peak_if_radiative_eV": 0.92, "emission_width_at_300_K_eV": 0.33}}, "structure": {"cell": {"a": 8.233, "b": 14.259, "c": 8.277, "beta": 109.37}, "sites": [["Ba", "4i", 0.2376, 0, 0.729], ["Ba", "8j", 0.246, 0.3306, 0.73], ["Te", "2a", 0, 0, 0], ["Te", "4g", 0, 0.3351, 0], ["Se", "2d", 0, 0.5, 0.5], ["S", "4h", 0, 0.167, 0.5]], "relaxed_in": "r²SCAN+rVV10", "starting_structure": "a calculated one from the Alexandria database"}, "ground_state": {"method": "r²SCAN+rVV10", "program": "our DFT code", "energy_above_hull_meV_per_atom": 26, "magnetic_order": "none"}, "notes_on_the_results": {"notes": ["Aligned by the mean electrostatic potential, HSE06's valence-band top lies 0.28 eV below r²SCAN+rVV10's, and its conduction-band bottom 0.24 eV above r²SCAN+rVV10's, whose gap is 1.83 eV with the supercell's settings. These values leave out spin–orbit coupling, which narrows the ground state's gap by 0.23 eV. Unless it is said below, a deep level stays put while those edges move, so its depth changes by that edge's shift.", "At a charge of +2, its 6 nearest Ba (at first 3.32 Å away) move about 0.2 Å outwards. At a charge of +1, with one unpaired electron and 73% of the atoms' spin on six Ba, its 6 nearest Ba (at first 3.32 Å away) move about 0.05 Å outwards. At a charge of 0, its 6 nearest Ba (at first 3.32 Å away) move by under 0.05 Å on average.", "These energies put the crystal 26 meV per atom above its competing phases of other formulas, which is within the functional's error, so it is taken as level with them, which narrows the chemical potentials' range or fixes them.", "At a charge of +2 the defect can capture an electron from the conduction-band bottom, which frees 1.30 eV. The atoms then move, by 4.7 amu^½ Å in mass-weighted distance, and give 0.38 eV to phonons, so the emission peaks at 0.92 eV. Of that relaxation, 0.19 eV is the correction for the cell's size, mostly for the ions' polarisation beyond it. The motion and its forces are only those within the cell. By the forces that set off that motion, the phonons' mean energy is 14 meV, and so the Huang–Rhys factor is 27. That makes the band 0.17 eV wide at half its height in the cold, and 0.33 eV at 300 K. The two states' parabolas cross 0.56 eV up, which is the classical barrier to capture without light. Any error in HSE06's gap passes into these energies. Stiff modes rule the phonons' mean energy, so the Huang–Rhys factor is a lower bound. In our tests in GaN, this method's emission peaks were 0.15 to 0.9 eV too low.", "No run was made at a negative charge, since the search stops where PBEsol shows no level of the defect's own for more electrons, so such a state isn't ruled out.", "With the Fermi level less than 1.91 eV above the valence-band top its energy is below zero, so it would form until it had pushed the Fermi level back."]}, "run_times": {"this_property": ["Our DFT code, r²SCAN single point, 2 runs (12 atoms): 15 s (3×3×3 k-mesh) and 36 s (100 k-points) on 4 vCPUs (AMD EPYC).", "Our DFT code, r²SCAN single point with band energies, 3 runs (12 atoms, 3×3×3 k-mesh): from 11 s (bands at 47 k-points) to 21 s (bands at 75 k-points) on 16 vCPUs (AMD EPYC), summing to 43 s.", "Our DFT code, HSE06 single point with band energies (12 atoms, 3×3×3 k-mesh, bands at 3 k-points): 3.8 min on 16 vCPUs (Intel Xeon).", "Our DFT code, r²SCAN single point with band energies (12 atoms, 36 k-points, bands at 4 k-points): 29 s on 4 vCPUs (Intel Xeon).", "Our DFT code, r²SCAN DFPT Γ-point phonons, permittivity and Born charges with their ground state (12 atoms, 32 k-points, further k-points of its own for the field's response): 98 s on 16 vCPUs (Intel Xeon).", "pydefect, finite-size charge corrections, 8 runs: 2 to 4 s each on 4 vCPUs, summing to 21 s.", "Its runs, timed or not, include those on the perfect crystal, and any on an element, but not those behind its hull of competing phases."]}}